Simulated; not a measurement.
{"formula": "PbS2", "space_group": "Pa-3", "property": "Seebeck coefficient against doping and temperature", "of": {"carriers": "electrons"}, "method": {"name": "Boltzmann equation at a constant relaxation time, on HSE06's bands with spin–orbit coupling, as our own script fitted them to its levels and r²SCAN's", "program": "The DFT code and BoltzTraP2 26.3.1", "known_error": "In our tests on 16 doped crystals with gaps under 1 eV in r²SCAN, it missed 66 measured coefficients by 20 μV/K in the median, and nine in ten by under 70."}, "notes": ["BoltzTraP2 interpolated the bands from 67 k-points that symmetry leaves distinct, and misses further points near the edges by about 2 meV.", "Each mass is that of one parabolic band with as many electrons and the same conductivity or Seebeck coefficient. Those are of the electrons alone, and count the undoped crystal's own among them.", "While one sign of carrier conducts, the coefficient depends on how the relaxation time changes with energy, and not on its length. The second set of values has scattering in proportion to the density of states, which in doped crystals missed measurements by more, nearly always falling short, and sometimes had the wrong sign.", "The highest power factor is sought among the dopings of 10¹⁷ to 10²¹ per cm³ that give the coefficient the carriers' own sign, and leave the Fermi level within 0.5 eV of the gap.", "Doping only moves the Fermi level in the static crystal's bands, which is crude at 10²¹ per cm³. Phonon drag and polarons are left out, and whether the crystal can be so doped or so heated isn't calculated.", "The remaining notes are on the crystal's structure and ground state.", "Without spin–orbit coupling, the gap in r²SCAN+rVV10 of a compound of Pb, Bi or Po can be far wider than the real one, as it is in PbTe and Bi₂Te₃.", "With spin–orbit coupling a gap in r²SCAN+rVV10 is usually too narrow, so it needn't be nearer the real one than the gap without."], "caution": "Some of these results are doubtful; see the notes after them.", "structure": {"cell": {"a": 6.885}, "sites": [["Pb", "4a", 0, 0, 0], ["S", "8c", 0.4128, 0.4128, 0.4128]], "relaxed_in": "r²SCAN+rVV10", "starting_structure": "a calculated one from the Open Quantum Materials Database"}, "values": {"net_doping_per_cm3": [1e+18, 1e+19, 1e+20, 1e+21], "seebeck_coefficient_microvolt_per_K": {"300 K": [-457, -293, -210, -104], "600 K": [-702, -506, -320, -150], "900 K": [-518, -559, -365, -174]}, "seebeck_coefficient_with_scattering_by_density_of_states_microvolt_per_K": {"300 K": [-313, -134, 6, -4], "600 K": [-498, -301, -116, -1], "900 K": [-150, -384, -197, -43]}, "conductivity_over_relaxation_time_1e18_per_ohm_m_s": {"300 K": [0.051, 0.44, 2.8, 20], "600 K": [0.023, 0.23, 2.1, 18], "900 K": [0.021, 0.18, 1.7, 15]}, "undoped_seebeck_coefficient_microvolt_per_K": {"600 K": 563, "900 K": 427}, "undoped_seebeck_coefficient_with_scattering_by_density_of_states_microvolt_per_K": {"600 K": 664, "900 K": 524}, "undoped_conductivity_over_relaxation_time_1e18_per_ohm_m_s": {"600 K": 0.00034, "900 K": 0.02}, "undoped_carriers_of_each_sign_per_cm3": {"600 K": 2900000000000000.0, "900 K": 2e+17}, "fermi_level_above_the_conduction_band_bottom_eV": {"300 K": [-0.05, 0.01, 0.08, 0.17], "600 K": [-0.24, -0.12, 0.0, 0.15], "900 K": [-0.45, -0.27, -0.09, 0.11]}, "conductivity_mass_in_electron_masses": {"300 K": [0.56, 0.64, 1.0, 1.4], "600 K": [1.2, 1.2, 1.3, 1.6], "900 K": [1.6, 1.6, 1.6, 1.8]}, "seebeck_mass_in_electron_masses": {"300 K": [0.76, 0.97, 2.3, 3.8], "600 K": [2.5, 2.5, 2.8, 3.0], "900 K": [2.6, 2.6, 2.6, 2.6]}, "highest_power_factor_over_relaxation_time_1e10_W_per_m_K2_s": {"300 K": 22, "600 K": 41, "900 K": 47}, "doping_at_that_power_factor_per_cm3": {"300 K": 7e+20, "600 K": 8e+20, "900 K": 9e+20}, "seebeck_coefficient_at_that_power_factor_microvolt_per_K": {"300 K": -124, "600 K": -167, "900 K": -184}, "gap_of_these_bands_eV": 1.0}, "ground_state": {"method": "r²SCAN+rVV10", "program": "dft", "energy_above_hull_meV_per_atom": 73, "magnetic_order": "none"}, "notes_on_the_results": {"notes": ["The bands are r²SCAN's, corrected by a fit to HSE06's own levels at 46 k-points. Near the edges the fit misses a point that is left out of it by about 8 meV, on average.", "The bands have a gap of 1.00 eV, against a gap of 0.71 eV in r²SCAN with spin–orbit coupling.", "Within 0.3 eV of their bottom, the conduction bands have minima at Γ (one valley), at a point near k = (0.35, 0.35, 0.35) (8 valleys, 0.11 eV higher), at a point near k = (0.4, 0, 0) (3 valleys, 0.18 eV higher) and at X (3 valleys, 0.20 eV higher). Here k is in the reciprocal axes of the conventional cell. Valleys with a barrier of under 15 meV between them count as one.", "The undoped crystal's own electrons and holes change the coefficient by 10 μV/K or more up to 10¹⁸ per cm³ at 900 K, and the second set's often at heavier doping and lower temperature too. Those values hang on the gap, and on giving electrons and holes the same relaxation time.", "The undoped values hang on the gap, and the coefficient above all on the assumption that electrons and holes have the same relaxation time. At 600 K they hold only for a perfect crystal, since a real one's defects can outnumber so few carriers. At 300 K the gap is too wide for the sums to give them.", "The remaining notes are on the crystal's structure and ground state.", "Another structure of this formula, one from the Materials Project in space group I4/mcm, lies 46 meV per atom below the crystal."]}, "run_times": {"this_property": ["r²SCAN single point, 2 runs (12 atoms): 6 s (32 k-points) and 8 s (128 k-points) on 4 vCPUs (AMD EPYC).", "r²SCAN single point with band energies, 3 runs (12 atoms, 5×5×5 k-mesh): from 5 s (bands at 7 k-points) to 14 s (bands at 35 k-points) on 4 vCPUs (AMD EPYC), summing to 27 s.", "r²SCAN+SOC single point with band energies, 5 runs (12 atoms, 54 k-points): from 7 s (bands at 8 k-points) to 27 s (bands at 86 k-points) on 16 vCPUs, summing to 59 s.", "Gaussian-process model of a hybrid's correction to the bands, 4 runs: 1 to 2 s each on 4 vCPUs (AMD EPYC), summing to 7 s.", "HSE06+SOC single point with band energies, 4 runs (12 atoms, 3×3×3 k-mesh, light settings): from 75 s (bands at 9 k-points) to 90 s (bands at 12 k-points) on 16 vCPUs (AMD EPYC), summing to 5.5 min.", "BoltzTraP2, band interpolation and Boltzmann transport (12 atoms, 7 bands, 67 irreducible k-points): 3 s on 4 vCPUs (AMD EPYC).", "BoltzTraP2, band interpolation and search for valleys (12 atoms, 7 bands, 67 irreducible k-points): 2 s on 4 vCPUs (AMD EPYC).", "Together these used 1.8 vCPU-hours."]}}